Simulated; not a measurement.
{"formula": "CaSb2F12", "space_group": "P-1", "property": "Mössbauer parameters", "of": {"nucleus": "121Sb"}, "method": {"name": "r²SCAN+rVV10", "program": "dft", "known_error": "In our tests its isomer shifts missed 16 measured ones by 0.5 mm/s on average, and its quadrupole couplings missed 83 measured ones of various elements, three of them Sb's, by 10% in the median."}, "notes": ["The parameters are for atoms at rest. Velocities are for the γ ray of 37.13 keV. The coupling is eQVzz, for the ground level's tabulated quadrupole moment Q of −543 mb (Stone, IAEA, INDC(NDS)-0833, 2021).", "The isomer shift is against InSb, from the density at the nucleus by a straight line that is fitted to the measured shifts of 16 sites. In our tests that line put InSb itself at +0.47 mm/s, and not at zero. How well it ranks similar crystals hasn't been tested.", "Spin–orbit coupling is left out, which can move the gradients at and beside Sb. In our tests it moved some heavy elements' by next to nothing, and Bi's in Bi₂Se₃ by over half.", "The remaining notes are on the crystal's structure and ground state.", "The gap of a halide in r²SCAN+rVV10 is typically 25 to 35% too narrow, by our tests."], "values": {"sites": {"Sb": {"isomer_shift_mm_per_s": 9.91, "quadrupole_coupling_mm_per_s": -1.8, "Vzz_1e21_V_per_m2": 4.11, "asymmetry": 0.23, "Vzz_axis": "at 61° to its shortest bond (to F)"}}}, "structure": {"cell": {"a": 5.076, "b": 5.645, "c": 8.608, "alpha": 105.23, "beta": 90.65, "gamma": 115.41}, "sites": [["Ca", "1a", 0, 0, 0], ["Sb", "2i", 0.2349, 0.4784, 0.7255], ["F", "2i", 0.1685, 0.741, 0.2862], ["F", "2i", 0.1938, 0.7225, 0.629], ["F", "2i", 0.2155, 0.7169, 0.9308], ["F", "2i", 0.2929, 0.2723, 0.8587], ["F", "2i", 0.2928, 0.2584, 0.5413], ["F", "2i", 0.3472, 0.2907, 0.216]], "relaxed_in": "r²SCAN+rVV10", "starting_structure": "a guess, made by putting other elements into another crystal's structure, and relaxing or resizing it with learned potentials"}, "ground_state": {"method": "r²SCAN+rVV10", "program": "dft", "energy_above_hull_meV_per_atom": 0, "magnetic_order": "none"}, "notes_on_the_results": {"notes": ["By Löwdin's projections, Sb's valence shell holds 0.87 s and 1.45 p electrons, of which the p orbital along the axis of Vzz holds 0.48 electrons, and the two across it 0.49 each on average. These counts move charge from anions to cations, so they compare only between sites with like neighbours, and to about 0.03 electron. In our tests an imbalance of under 0.2 electron followed the gradient poorly. In a few test crystals an s electron was worth about −19 mm/s of shift, and a p electron +1."]}, "run_times": {"this_property": ["r²SCAN+rVV10 single point with electric field gradients (15 atoms, 210 k-points): 10 s on 16 vCPUs (AMD EPYC).", "r²SCAN+rVV10 single point (15 atoms, 210 k-points): 12 s on 16 vCPUs (AMD EPYC).", "Together these used 5.9 vCPU-minutes."]}}